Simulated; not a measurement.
{"material": "amorphous SiO₂/largely crystalline HfO₂ with an oxide layer of 50% Nd and 50% W", "family": "dipole layers between amorphous silica and largely crystalline hafnia", "design": {"dopant": "W", "codopant": "Nd", "share": 50}, "added_cations_1e14_per_cm2": {"Nd": 3.63, "W": 3.63}, "method": "Learned potentials made this structure. NEP89 quenched the two films, and PET-MAD relaxed them, and then, with every mass set to 25 u, melted the middle of the stack at 5000 K, held it at 3200 K for 4.5 ps, cooled it to 1400 K in 9 ps and then to 100 K, and relaxed it. r²SCAN in our DFT code at 500 eV (PAW, Γ point, dipole correction) then relaxed it for up to 12 steps, towards 0.12 eV/Å. Atoms tagged 0 stayed where the potentials put them, and those tagged 2 moved as one body. The undoped stacks' and crystalline oxides' values were calculated beforehand in our DFT code, with the same PAW files. A threshold shift is the vacuum step of a blank, which is the same stack with a layer of HfO₂, less this stack's. The learned potential is poor for open 4f shells, so it melted La in place of Nd, and only the DFT relaxation tells the two apart. There Nd is trivalent, with its 4f electrons held in the core, so their levels are left out of the gap.", "check_against_measurements": "This method missed its check: for six elements, differences between mean shifts were 0.32 V off, where 0.25 was allowed and predicting no change gives 0.44. That supports a large change's direction, and not its size. The other quantities are unchecked. No measured shift was compared for Nd. No measured shift was compared for W.", "limits": "There is no silicon channel, gate metal or fixed charge, and the layer was put at the interface by hand. The potentials have no explicit long-range electrostatics. PET-MAD's energies favour large dipoles more than r²SCAN's do, so it probably exaggerates differences between layers. The slab's free faces can set its gap. The melt's height is fixed by an assumed volume for each oxide, which the added thickness mostly repeats.", "note": "This is one small glass. Its step scatters from glass to glass by 0.6 to 1.2 V, depending on the layer, so only the mean of many is a prediction. A state's shares are as our DFT code divides it among the atoms, and another division would give other shares.", "caution": "Some of these results are doubtful; see the notes after them.", "zero_of_the_shifts": "The blank only adds HfO₂ to HfO₂, which should shift nothing, yet its vacuum step lies 0.26 ± 0.05 V from that of the stack with no layer, for an unknown cause. So the zero of these shifts is unsure by about that much, and those from the blank were mostly more negative than the measured ones.", "threshold_shift_of_all_cells_V": {"mean": -0.322, "standard_error": 0.081, "cells": 128, "mean_from_the_stack_with_no_layer": -0.058}, "r2SCAN": {"vacuum_step_hafnia_less_silica_eV": -1.53, "slab_gap_eV": 3.319, "highest_filled_state_shares": {"O": 0.95, "Si": 0.03, "Hf": 0.01, "W": 0.0, "Nd": 0.01}, "lowest_empty_state_shares": {"O": 0.42, "Si": 0.02, "Hf": 0.0, "W": 0.54, "Nd": 0.01}, "threshold_shift_V": 0.107, "largest_force_left_eV_per_angstrom": 0.064, "dopants": {"Nd": {"effective_coordination_number": 5.82, "oxygen_bond_angstrom": 2.412, "share_of_its_oxygens_on_Si": 0.2, "share_of_its_oxygens_on_Hf": 0.64}, "W": {"effective_coordination_number": 4.36, "oxygen_bond_angstrom": 1.818, "share_of_its_oxygens_on_Si": 0.26, "share_of_its_oxygens_on_Hf": 0.47}}, "Si_O_Si_bridges": 43, "oxygens_on_one_Si": 10, "O_O_bonds": 0}, "structure_from_the_learned_potentials": {"cell_angstrom": [10.5, 10.5, 30.0], "elements": "O O Si O O O O O O Si Si O Si Si Si O O O Si O O O Si O O O Si Si O O Si O O O Si O Si O O Si O O O O O Si O Si O Si Si O O Si Si Si O O O O O Si O O O O Si Si O O O O Hf Hf O Hf O O Hf O Hf O O Hf Hf O Hf O Hf O O O O O O Hf O O O O O Hf O Hf O O Hf Hf O O Hf O O O O O O O O O Hf O O O O Hf O O Hf Hf Hf O O Hf O Hf Hf O O O O O Hf O W O O O O Nd O O O O O Nd Nd O O W O O W O O O W O O Nd", "tags": "10000100011111010100010000011110100100011101110110011100100100010010101011121212111122212122221111112211112121212221212212112212111122222222112211111111111111111111111111", "positions_angstrom": [[9.442, 4.785, 13.032], [2.27, 1.735, 8.366], [4.449, 5.534, 6.168], [8.019, 7.15, 5.176], [8.524, 3.012, 6.4], [0.362, 5.835, 10.831], [5.318, 6.712, 5.427], [0.569, 9.319, 8.616], [6.514, 10.289, 7.666], [2.566, 0.678, 9.58], [3.525, 7.436, 11.757], [6.012, 8.504, 9.821], [0.723, 0.447, 12.044], [3.343, 1.834, 12.147], [6.81, 8.898, 8.483], [8.414, 1.769, 10.204], [5.598, 1.404, 5.803], [8.34, 9.052, 9.099], [6.651, 0.181, 6.068], [6.735, 7.722, 7.373], [9.37, 0.597, 7.819], [3.855, 3.38, 12.164], [8.494, 4.187, 7.513], [1.124, 5.967, 8.291], [9.398, 8.479, 6.867], [2.342, 7.92, 7.145], [1.857, 1.486, 6.778], [9.139, 3.235, 10.081], [3.627, 1.293, 10.639], [4.312, 5.982, 11.842], [0.138, 4.612, 11.916], [7.057, 4.287, 8.213], [5.241, 4.299, 10.159], [2.818, 5.676, 6.074], [5.484, 4.293, 8.558], [0.99, 9.611, 12.962], [4.62, 2.615, 6.301], [8.17, 0.663, 5.631], [8.886, 5.684, 7.097], [6.23, 8.921, 11.38], [2.656, 7.589, 13.094], [7.128, 7.989, 12.38], [1.88, 10.378, 6.546], [4.627, 8.686, 11.845], [8.192, 4.374, 10.677], [1.641, 6.01, 9.859], [4.791, 5.529, 7.763], [3.922, 4.591, 11.075], [6.949, 10.373, 11.483], [1.972, 9.331, 7.779], [1.638, 6.504, 6.825], [7.049, 6.296, 14.26], [4.356, 0.998, 13.145], [7.207, 7.906, 14.041], [9.27, 1.555, 6.496], [6.573, 7.714, 5.754], [2.559, 7.292, 10.414], [0.367, 1.914, 6.219], [4.869, 4.063, 5.568], [7.469, 2.132, 12.673], [4.868, 2.918, 7.902], [9.285, 6.987, 6.214], [3.149, 9.836, 8.771], [10.496, 3.243, 11.029], [9.59, 3.572, 8.541], [6.321, 9.27, 5.281], [8.097, 1.08, 11.661], [9.541, 9.507, 8.123], [1.268, 0.324, 10.514], [3.066, 2.214, 5.981], [2.638, 4.726, 10.117], [0.346, 6.641, 5.823], [3.908, 4.985, 19.76], [7.547, 4.766, 19.779], [10.309, 1.039, 20.975], [3.125, 0.752, 23.287], [1.082, 0.056, 18.772], [8.375, 9.844, 22.808], [9.453, 1.331, 19.012], [6.624, 7.439, 24.822], [4.666, 2.046, 20.672], [3.074, 9.55, 14.896], [10.289, 5.919, 21.138], [1.325, 10.176, 20.665], [10.124, 6.0, 23.298], [3.121, 4.626, 24.772], [8.378, 3.335, 24.395], [8.893, 3.34, 19.954], [4.876, 8.587, 24.392], [8.461, 9.524, 19.181], [1.376, 7.116, 23.006], [4.873, 1.87, 23.002], [4.875, 7.118, 23.004], [3.123, 9.876, 24.755], [0.404, 2.785, 18.442], [8.34, 7.878, 20.665], [6.449, 8.768, 20.731], [9.857, 1.098, 16.948], [3.052, 0.746, 21.212], [10.449, 8.552, 20.753], [10.123, 7.438, 24.821], [3.125, 5.999, 23.298], [1.243, 4.357, 16.51], [4.59, 8.066, 21.067], [1.391, 4.63, 12.965], [5.658, 3.854, 19.99], [6.624, 6.002, 23.295], [0.348, 5.017, 14.625], [10.129, 2.185, 24.815], [3.099, 3.347, 20.553], [8.375, 8.59, 24.393], [7.587, 1.385, 18.54], [8.38, 4.594, 22.815], [1.379, 1.87, 22.996], [1.37, 9.842, 22.808], [2.791, 8.656, 20.295], [6.627, 9.882, 24.764], [3.178, 6.322, 21.214], [4.88, 9.843, 22.809], [10.13, 4.628, 24.773], [1.22, 7.027, 20.268], [3.125, 2.182, 24.822], [7.026, 6.15, 21.213], [4.685, 1.014, 19.022], [4.87, 4.592, 22.816], [4.874, 3.335, 24.397], [6.991, 3.926, 15.125], [6.625, 4.629, 24.766], [5.033, 7.287, 17.693], [6.526, 10.45, 19.336], [2.047, 6.107, 17.268], [7.287, 4.641, 17.728], [8.373, 7.119, 23.004], [10.127, 0.751, 23.288], [6.625, 2.188, 24.818], [1.375, 8.586, 24.393], [6.625, 0.753, 23.29], [3.127, 7.436, 24.824], [10.124, 9.88, 24.763], [8.376, 1.87, 23.002], [8.376, 6.702, 19.11], [6.359, 0.958, 21.123], [1.378, 3.334, 24.394], [1.375, 4.59, 22.813], [7.486, 5.317, 16.053], [5.057, 6.774, 19.62], [5.782, 8.798, 14.379], [5.002, 0.537, 15.892], [1.867, 5.289, 19.256], [7.108, 4.348, 12.596], [10.347, 7.16, 13.682], [3.959, 5.408, 17.744], [8.279, 8.552, 15.016], [2.081, 1.563, 16.284], [1.644, 6.541, 15.291], [3.112, 10.247, 17.578], [9.263, 8.321, 17.128], [0.634, 8.944, 15.696], [6.625, 6.904, 16.61], [4.614, 10.203, 14.441], [5.374, 9.162, 18.193], [9.616, 0.588, 12.135], [0.579, 2.423, 16.586], [1.819, 1.554, 12.644], [10.33, 3.017, 15.043], [3.243, 7.849, 17.112], [1.164, 8.177, 14.165], [0.75, 7.314, 18.279], [9.242, 5.713, 15.943], [0.672, 3.606, 20.72]]}, "structure_after_r2SCAN": {"cell_angstrom": [10.5, 10.5, 30.0], "elements": "O O Si O O O O O O Si Si O Si Si Si O O O Si O O O Si O O O Si Si O O Si O O O Si O Si O O Si O O O O O Si O Si O Si Si O O Si Si Si O O O O O Si O O O O Si Si O O O O Hf Hf O Hf O O Hf O Hf O O Hf Hf O Hf O Hf O O O O O O Hf O O O O O Hf O Hf O O Hf Hf O O Hf O O O O O O O O O Hf O O O O Hf O O Hf Hf Hf O O Hf O Hf Hf O O O O O Hf O W O O O O Nd O O O O O Nd Nd O O W O O W O O O W O O Nd", "tags": "10000100011111010100010000011110100100011101110110011100100100010010101011121212111122212122221111112211112121212221212212112212111122222222112211111111111111111111111111", "positions_angstrom": [[9.353, 4.907, 12.975], [2.27, 1.735, 8.366], [4.449, 5.534, 6.168], [8.019, 7.15, 5.176], [8.524, 3.012, 6.4], [0.312, 5.899, 10.784], [5.318, 6.712, 5.427], [0.569, 9.319, 8.616], [6.514, 10.289, 7.666], [2.56, 0.684, 9.576], [3.472, 7.52, 11.73], [5.985, 8.54, 9.805], [0.657, 0.565, 11.997], [3.291, 1.92, 12.109], [6.81, 8.898, 8.483], [8.336, 1.844, 10.157], [5.598, 1.404, 5.803], [8.339, 9.05, 9.097], [6.651, 0.181, 6.068], [6.735, 7.722, 7.373], [9.37, 0.597, 7.819], [3.818, 3.457, 12.147], [8.494, 4.187, 7.513], [1.124, 5.967, 8.291], [9.398, 8.479, 6.867], [2.342, 7.92, 7.145], [1.857, 1.486, 6.778], [9.091, 3.291, 10.072], [3.605, 1.339, 10.624], [4.271, 6.066, 11.824], [0.06, 4.698, 11.876], [7.057, 4.287, 8.213], [5.228, 4.354, 10.159], [2.818, 5.676, 6.074], [5.484, 4.293, 8.558], [0.915, 9.75, 12.936], [4.62, 2.615, 6.301], [8.17, 0.663, 5.631], [8.886, 5.684, 7.097], [6.165, 9.016, 11.348], [2.585, 7.711, 13.046], [7.074, 8.109, 12.352], [1.88, 10.378, 6.546], [4.563, 8.773, 11.789], [8.17, 4.465, 10.63], [1.617, 6.056, 9.853], [4.791, 5.529, 7.763], [3.902, 4.668, 11.064], [6.872, 10.474, 11.435], [1.972, 9.331, 7.779], [1.638, 6.504, 6.825], [6.947, 6.377, 14.17], [4.287, 1.08, 13.117], [7.102, 7.998, 14.001], [9.27, 1.555, 6.496], [6.573, 7.714, 5.754], [2.521, 7.349, 10.381], [0.367, 1.914, 6.219], [4.869, 4.063, 5.568], [7.388, 2.245, 12.611], [4.868, 2.918, 7.902], [9.285, 6.987, 6.214], [3.149, 9.836, 8.771], [10.433, 3.3, 11.038], [9.59, 3.572, 8.541], [6.321, 9.27, 5.281], [8.017, 1.178, 11.62], [9.541, 9.507, 8.123], [1.238, 0.364, 10.489], [3.066, 2.214, 5.981], [2.612, 4.776, 10.118], [0.346, 6.641, 5.823], [3.767, 5.178, 19.636], [7.406, 4.96, 19.665], [10.159, 1.263, 20.809], [2.942, 0.964, 23.123], [1.036, 0.237, 18.605], [8.192, 10.056, 22.644], [9.265, 1.617, 18.896], [6.441, 7.651, 24.658], [4.487, 2.224, 20.504], [2.983, 9.686, 14.897], [10.12, 6.087, 20.984], [1.168, 10.385, 20.49], [9.942, 6.212, 23.134], [2.938, 4.838, 24.608], [8.196, 3.547, 24.231], [8.768, 3.546, 19.837], [4.694, 8.799, 24.228], [8.282, 9.693, 19.014], [1.194, 7.328, 22.842], [4.691, 2.083, 22.838], [4.693, 7.33, 22.84], [2.94, 10.088, 24.591], [0.278, 3.004, 18.332], [8.16, 8.098, 20.511], [6.272, 8.988, 20.58], [9.725, 1.297, 16.873], [2.877, 0.959, 21.057], [10.273, 8.751, 20.595], [9.941, 7.65, 24.657], [2.942, 6.211, 23.134], [1.151, 4.5, 16.415], [4.428, 8.269, 20.918], [1.303, 4.732, 12.935], [5.508, 4.055, 19.858], [6.441, 6.214, 23.132], [0.25, 5.156, 14.567], [9.946, 2.398, 24.651], [2.935, 3.542, 20.404], [8.192, 8.802, 24.229], [7.406, 1.607, 18.413], [8.197, 4.806, 22.652], [1.196, 2.082, 22.832], [1.188, 10.054, 22.644], [2.622, 8.853, 20.184], [6.444, 10.094, 24.6], [3.014, 6.525, 21.07], [4.698, 10.055, 22.645], [9.947, 4.84, 24.609], [1.046, 7.221, 20.149], [2.942, 2.394, 24.658], [6.838, 6.374, 21.06], [4.502, 1.179, 18.865], [4.688, 4.804, 22.652], [4.692, 3.547, 24.233], [6.974, 4.012, 15.014], [6.443, 4.841, 24.602], [4.861, 7.463, 17.553], [6.357, 10.646, 19.165], [1.894, 6.274, 17.179], [7.213, 4.741, 17.634], [8.191, 7.331, 22.84], [9.944, 0.963, 23.125], [6.442, 2.401, 24.654], [1.192, 8.798, 24.229], [6.442, 0.965, 23.126], [2.945, 7.648, 24.66], [9.942, 10.092, 24.6], [8.194, 2.082, 22.838], [8.215, 6.902, 18.969], [6.186, 1.162, 20.957], [1.195, 3.547, 24.23], [1.192, 4.803, 22.649], [7.388, 5.419, 15.958], [4.895, 6.981, 19.474], [5.67, 8.879, 14.345], [4.942, 0.678, 15.848], [1.709, 5.481, 19.162], [7.102, 4.452, 12.553], [10.255, 7.297, 13.558], [3.802, 5.58, 17.628], [8.16, 8.631, 14.99], [1.977, 1.698, 16.192], [1.556, 6.671, 15.199], [2.995, 10.402, 17.436], [9.138, 8.454, 17.087], [0.475, 9.035, 15.626], [6.437, 6.955, 16.504], [4.536, 10.31, 14.422], [5.242, 9.334, 18.013], [9.548, 0.7, 12.082], [0.481, 2.576, 16.492], [1.757, 1.676, 12.581], [10.23, 3.159, 14.949], [3.045, 8.031, 17.068], [1.057, 8.299, 14.102], [0.553, 7.465, 18.162], [9.137, 5.877, 15.887], [0.55, 3.835, 20.558]]}, "notes_on_the_results": {"known_limit": "Where our DFT code holds a lanthanide's 4f shell in the core, it uses pslibrary's PAW files with an added f projector. That projector was set by agreement with VASP, so a repeat in VASP isn't wholly independent. "}, "run_times": ["melt and quench of 2 cells with the learned potential PET-MAD, 64 runs (170 atoms): 2,180 to 5,684 s each on 4 vCPUs (AMD EPYC, Intel Xeon).", "r²SCAN relaxation in our DFT code, 128 runs (170 atoms): 143 to 1,262 s each on 16 vCPUs (AMD EPYC, Intel Xeon).", "HSE06 single point in our DFT code, 4 runs (170 atoms): 430 to 771 s each on 16 vCPUs (AMD EPYC, Intel Xeon)."]}